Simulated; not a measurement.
{"formula": "FeAu", "space_group": "P4/mmm", "property": "Mössbauer parameters", "of": {"nucleus": "197Au"}, "method": {"name": "r²SCAN", "program": "dft", "known_error": "Those of linear gold(I) were 11 to 38% too small, and those of square-planar gold(III) up to 1.9 mm/s off, most of all where the measured one is near zero. These runs use the DFT code's usual PAW data, as the ground state did."}, "notes": ["The hyperfine field rests on the calculated magnetic order, leaves out its orbital and dipolar parts, which can be as large, and isn't given as a value. It has hardly been tested at this nucleus, and may be several times off.", "Spin–orbit coupling is left out, which can move the gradients at and beside Au. In our tests it moved some heavy elements' by next to nothing, and Bi's in Bi₂Se₃ by over half.", "The gradients are those of the magnetic state, whose order, uneven filling of the orbitals or slight distortion can give a site a gradient or an asymmetry that the structure's symmetry forbids.", "The line was fitted to shifts from −1.47 to +2.45 mm/s, so one outside that range may be further off.", "The remaining notes are on the crystal's structure and ground state.", "r²SCAN puts the magnetic metals Cr, Fe and Co too low in energy beside many of their compounds, so one that has been made can seem unstable, most of all where that element is among its competing phases.", "r²SCAN can give a metal moments that are too large, or that the real one lacks, and can choose the wrong order."], "structure": {"cell": {"a": 2.78, "c": 3.899}, "sites": [["Fe", "1a", 0, 0, 0], ["Au", "1d", 0.5, 0.5, 0.5]], "relaxed_in": "r²SCAN", "starting_structure": "a calculated one from the Materials Cloud three-dimensional crystals database, as copied in the data set Massive Atomic Diversity"}, "values": {"sites": {"Au": {"isomer_shift_mm_per_s": null, "quadrupole_splitting_mm_per_s": -0.32, "Vzz_1e21_V_per_m2": -3.06, "asymmetry": 0, "Vzz_axis": "along c", "contact_hyperfine_field_T": null}}}, "ground_state": {"method": "r²SCAN", "program": "dft", "energy_above_hull_meV_per_atom": 111, "magnetic_order": "ferromagnetic"}, "notes_on_the_results": {"notes": ["The parameters are for atoms at rest. Velocities are for the γ ray of 77.3 keV. The splitting has the sign of eQVzz, for the ground level's tabulated quadrupole moment Q of +547 mb (Stone, IAEA, INDC(NDS)-0833, 2021).", "At Au the isomer shift comes out as +2.53 mm/s.", "At Au, a coarser mesh of k-points changes the quadrupole splitting by 0.02 mm/s.", "At Au the calculation gives a contact hyperfine field of −147.4 T, counted as positive along the crystal's net spin moment.", "By Löwdin's projections in the DFT code, Au's d orbitals hold 9.68 electrons, and dxy + dx²−y² − (dxz + dyz)/2 − dz² is +0.02, with z along the axis of Vzz. These counts move charge from anions to cations, so they compare only between sites with like neighbours, and to about 0.03 electron. A positive imbalance makes Vzz more positive, but uneven p orbitals, which aren't counted, often outweigh it.", "The isomer shift is against a source in Pt, from the density at the nucleus by a straight line that is fitted to the measured shifts of 12 sites. It misses those by nearly a fifth of their range, so the shift isn't given as a value."]}, "run_times": {"this_property": ["r²SCAN single point with electric field gradients (2 atoms, 31,360 k-points, spin-polarised): 4.2 min on 4 vCPUs (Intel Xeon).", "r²SCAN single point with electric field gradients on a coarser k-mesh as a check (2 atoms, 12,600 k-points, spin-polarised): 2.1 min on 4 vCPUs (Intel Xeon).", "r²SCAN single point (2 atoms, 6,936 k-points, spin-polarised): 39 s on 4 vCPUs (AMD EPYC).", "Together these used 28 vCPU-minutes."]}}